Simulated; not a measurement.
{"formula": "Mg", "space_group": "P6_3/mmc", "property": "the elastic constants, and the bulk, shear and Young's moduli", "method": {"name": "small strains, starting from the crystal as relaxed in PBE", "program": "our DFT code", "run_in": "PBE", "as_run": ["Our DFT code strained the relaxed crystal, in PBE."], "in_general": "The cell is strained slightly along each independent direction, its atoms are relaxed, and the elastic constants are read from the stresses, in the ground state's own method and magnetic order. The moduli are Hill's means for a dense polycrystal at 0 K. They say how a perfect crystal gives at first, and nothing of when it yields or breaks. Our DFT code, VASP or ABINIT gives the forces and stresses, and our own scripts fit the constants to them. Outside our DFT code they also relax the atoms, and they correct VASP's stress for its cutoff."}, "notes": ["Our DFT code strained the relaxed crystal, in PBE."], "values": {"bulk_modulus_in_GPa": 36, "shear_modulus_in_GPa": 18, "Young's_modulus_in_GPa": 47}, "structure": {"cell": {"a": 3.195, "c": 5.19}, "sites": [["Mg", "2c", "1/3", "2/3", 0.25]], "relaxed_in": "PBE", "starting_structure": "a measured one from the Crystallography Open Database"}, "notes_on_the_results": {"notes": ["Elastic constants in GPa (atoms relaxed under strains of about 2%, x along a and y in the plane of a and b): C₁₁ = 60.9, C₁₂ = 27.5, C₁₃ = 21.4, C₃₃ = 64.6, C₄₄ = 17.8.", "A polycrystal, by Hill's mean: bulk modulus 36.3 GPa, shear modulus 18.1 GPa, Young's modulus 46.6 GPa, Poisson's ratio 0.29."]}, "run_times": {"this_calculation": ["Our DFT code, PBE relaxation in a fixed cell for the elastic constants, 2 runs (2 atoms, 10,816 k-points, 1 step): 4 s each on 4 vCPUs (AMD EPYC).", "Our DFT code, PBE relaxation in a fixed cell for the elastic constants, 2 runs (2 atoms, 10,816 k-points, 3 steps): 15 to 26 s each on 16 vCPUs.", "Together these used 11 vCPU-minutes."]}}